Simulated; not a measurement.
{"material": "amorphous Ta₅₆Pb₄₄ oxide", "family": "optical oxide films and glasses", "design": {"base": "Ta", "second": "Pb", "second_percent": 44, "third": null, "third_percent": 0, "fourth": null, "fourth_percent": 0}, "nominal_atomic_percent": {"O": 64.79, "Pb": 15.49, "Ta": 19.72}, "method": "One cell of this glass, which learned potentials quenched from the melt and DFT then relaxed. One cell's values scatter about the glass's. Springs kept the hot anions from pairing. So fast a quench leaves more disorder than a real glass has, and the composition may really crystallise or unmix. VASP then calculated the cells in r²SCAN+rVV10 at one k-point, without spin. A cell counts as relaxed if no force is over 0.15 eV/Å. A learned potential proposes how the ions follow a strain or a field, and directions in which it slides are pinned. That can leave one cell's modulus a fifth too high. The moduli are Voigt's averages, an upper bound. Neighbours are counted within 1.32 times the cation's usual distance to its three nearest anions, and their means are over the cations. The mean bond length averages each kind of bond's median. The formation energy is from the elements' crystals and molecules, whose runs had their own cutoff and k-meshes, with no correction. The electrons' responses are plain r²SCAN's. The spectrum is of independent electrons on a finer mesh, with the empty bands raised by HSE06's shift. Tauc's line is fitted where α is 30,000 to 200,000 per cm, and no gap is given where it ends well below the cells' lowest transitions. The index is at 633 nm, from ε∞ in a finite field, with that spectrum's dispersion.", "check_against_measurements": {"summary": "Against measurements on dense films and bulk glasses of oxides and oxynitrides, this method's mean error, and its root-mean-square error in a change, were: density 1% low and 5% (45 cases); Young's modulus 18% low and 21% (29 cases); index 1% high and 3% (34 cases); dielectric constant κ 3% low and 37% (76 cases); Tauc gap 13% low and 23% (31 cases, and 1 with no value). Over amorphous materials of all sorts, they were 1% high and 2% for 50 bond lengths, and 1% high and 13% for 53 coordination numbers. No formation energy or thermal conductivity was compared.", "properties": {"density": {"bar": "met", "least_change_taken_as_resolved": "12%"}, "Young's modulus": {"bar": "missed, with an error in a change of 21% (23% among films), against a bar of 11% and 64% for predicting no change", "least_change_taken_as_resolved": "26%"}, "refractive index": {"bar": "missed, with an error in a change of 4.1% among films, against a bar of 3.5% and 19% for predicting no change", "least_change_taken_as_resolved": "7%"}, "dielectric constant κ": {"bar": "missed, with an error in a change of 37% (45% among films), against a bar of 15% and 90% for predicting no change", "least_change_taken_as_resolved": "57%"}, "Tauc gap": {"bar": "missed, with an error in a change of 23%, against a bar of 9% and 39% for predicting no change", "least_change_taken_as_resolved": "26%"}, "mean bond length": {"bar": "missed, with an error in a change of 2.7% among films, against a bar of 2% and 22% for predicting no change", "least_change_taken_as_resolved": "4%"}, "mean coordination number": {"bar": "missed, with an error in a change of 13% (15% among films), against a bar of 10% and 69% for predicting no change", "least_change_taken_as_resolved": "17%"}}}, "doubts": [], "atoms_in_the_cell": {"O": 66, "Pb": 16, "Ta": 20}, "density_g_per_cm3": 7.503, "youngs_modulus_gpa": 43.263, "mean_coordination": 5.417, "mean_bond_length_angstrom": 2.195, "formation_energy_ev_per_atom": -2.514, "static_dielectric_constant": 21.214, "refractive_index": 2.138, "tauc_gap_ev": 3.954, "bulk_modulus_gpa": 35.996, "shear_modulus_gpa": 16.644, "electronic_dielectric_constant": 4.353, "hse06_gap_between_levels_at_gamma_ev": 4.253, "failures": [], "structure_from_the_learned_potential": {"cubic_cell_side_angstrom": 12.168, "positions_angstrom": {"O": [[8.216, 1.995, 6.201], [3.46, 3.786, 5.261], [5.712, 10.862, 7.256], [5.61, 7.467, 3.843], [8.093, 3.201, 3.874], [10.341, 0.932, 11.143], [4.75, 10.765, 4.888], [2.72, 11.938, 5.824], [10.004, 4.333, 6.01], [6.626, 2.622, 9.72], [3.592, 0.212, 8.169], [12.037, 3.481, 1.241], [7.846, 11.647, 11.78], [9.787, 4.144, 11.133], [3.273, 2.576, 9.8], [6.657, 4.947, 2.263], [8.267, 0.406, 8.604], [10.635, 7.174, 10.242], [3.379, 0.145, 2.893], [1.13, 7.355, 9.563], [1.573, 2.984, 3.508], [2.613, 5.151, 9.451], [1.999, 0.151, 10.381], [7.355, 3.437, 12.157], [2.384, 10.046, 12.165], [10.297, 11.171, 1.237], [1.263, 0.439, 1.062], [2.906, 7.321, 2.383], [1.665, 9.952, 9.235], [11.239, 6.374, 0.714], [9.356, 4.421, 1.739], [2.186, 2.58, 7.248], [1.826, 6.93, 0.103], [8.332, 7.501, 2.705], [0.739, 4.79, 5.877], [9.155, 6.507, 7.994], [10.764, 11.837, 5.8], [11.24, 9.537, 9.085], [0.32, 4.98, 11.093], [0.431, 8.544, 2.461], [4.164, 0.23, 0.08], [8.35, 8.915, 9.525], [7.652, 5.685, 5.012], [10.543, 9.222, 4.24], [8.984, 3.067, 8.872], [0.088, 8.746, 12.041], [4.231, 6.089, 7.458], [6.271, 2.064, 2.225], [2.634, 3.599, 0.012], [11.522, 7.519, 7.483], [0.451, 1.624, 5.412], [0.36, 9.961, 6.468], [2.143, 7.915, 7.275], [0.693, 2.551, 9.665], [9.404, 9.236, 7.023], [8.895, 1.684, 1.586], [7.248, 5.439, 9.988], [2.626, 8.986, 4.756], [5.753, 1.373, 7.468], [4.069, 8.035, 9.577], [8.029, 10.649, 4.968], [1.025, 11.255, 4.178], [7.103, 4.071, 7.181], [2.91, 9.997, 2.313], [0.756, 0.27, 7.799], [5.199, 1.199, 5.034]], "Pb": [[0.35, 8.101, 4.783], [10.328, 8.796, 1.732], [1.781, 4.756, 1.795], [7.15, 10.827, 9.734], [3.643, 10.371, 10.068], [4.303, 3.733, 7.465], [10.618, 1.387, 8.987], [4.159, 2.326, 3.352], [4.785, 2.318, 11.586], [11.264, 5.212, 7.687], [6.91, 6.372, 7.995], [3.534, 6.867, 4.494], [12.166, 1.542, 2.644], [6.294, 9.307, 5.717], [0.188, 10.86, 10.959], [7.33, 0.846, 4.184]], "Ta": [[8.301, 3.927, 5.647], [2.123, 1.204, 8.887], [9.747, 10.249, 5.545], [0.616, 8.92, 8.051], [3.03, 6.908, 8.626], [2.829, 11.67, 1.117], [1.887, 8.452, 1.309], [7.659, 3.255, 1.895], [10.719, 4.6, 0.529], [7.079, 6.421, 3.371], [0.142, 7.052, 11.175], [4.634, 0.012, 6.516], [2.927, 10.726, 4.165], [9.821, 8.125, 8.737], [0.554, 11.996, 5.936], [7.437, 1.962, 8.012], [9.308, 0.276, 0.368], [7.999, 3.857, 10.402], [1.639, 3.265, 5.492], [1.79, 3.853, 10.517]]}}, "structure_relaxed_by_dft": {"cubic_cell_side_angstrom": 12.092, "positions_angstrom": {"O": [[8.226, 2.017, 5.968], [3.571, 3.759, 5.28], [5.789, 10.649, 7.301], [5.1, 7.162, 4.004], [7.761, 3.296, 3.758], [10.194, 0.848, 11.198], [4.694, 10.566, 4.984], [2.745, 11.863, 5.853], [9.97, 4.385, 5.728], [6.778, 2.659, 9.485], [3.697, 0.126, 8.184], [12.092, 3.515, 1.398], [7.283, 0.291, 11.496], [9.913, 3.922, 10.99], [3.394, 2.524, 9.76], [6.605, 5.153, 2.1], [8.396, 0.32, 8.357], [10.613, 7.001, 10.085], [3.473, 0.004, 2.901], [1.218, 7.205, 9.475], [1.721, 2.784, 3.598], [2.859, 5.119, 9.571], [2.171, 0.049, 10.416], [7.41, 3.512, 11.93], [2.297, 9.923, 0.017], [9.321, 10.941, 1.155], [1.375, 0.501, 1.095], [1.879, 7.243, 2.776], [1.703, 9.817, 9.19], [11.168, 6.296, 0.646], [9.328, 4.416, 1.625], [2.295, 2.529, 7.283], [1.809, 6.866, 0.214], [7.696, 7.971, 2.938], [0.899, 4.81, 5.818], [9.165, 6.413, 7.744], [10.726, 11.869, 5.868], [11.2, 9.396, 8.997], [0.445, 4.869, 11.054], [0.039, 9.063, 2.285], [4.326, 11.964, 0.166], [8.201, 8.674, 9.241], [7.523, 5.76, 4.931], [10.17, 9.459, 4.072], [9.107, 3.051, 8.634], [0.084, 8.618, 11.872], [4.183, 6.003, 7.327], [6.11, 2.239, 1.81], [2.77, 3.562, 0.147], [11.528, 7.412, 7.38], [0.435, 1.697, 5.555], [0.368, 9.957, 6.449], [2.246, 7.837, 7.236], [0.834, 2.42, 9.786], [9.401, 9.152, 6.913], [8.764, 1.785, 1.64], [7.456, 5.512, 9.853], [2.416, 8.943, 4.814], [5.869, 1.247, 7.421], [4.251, 7.919, 9.505], [7.865, 10.874, 5.18], [1.03, 11.316, 4.184], [7.113, 4.054, 7.061], [2.781, 9.81, 2.346], [0.83, 0.251, 7.875], [5.209, 1.085, 5.029]], "Pb": [[0.212, 8.148, 4.391], [9.778, 8.804, 1.773], [1.948, 4.849, 1.858], [7.115, 10.735, 9.353], [3.692, 10.28, 10.082], [4.451, 3.633, 7.534], [10.753, 1.415, 9.091], [4.132, 2.269, 3.327], [5.386, 1.812, 11.592], [11.205, 5.09, 7.508], [6.918, 6.464, 7.935], [3.116, 6.611, 5.07], [0.077, 1.494, 2.68], [6.337, 9.182, 5.637], [0.229, 10.721, 10.815], [7.308, 0.844, 4.043]], "Ta": [[8.224, 4.001, 5.496], [2.238, 1.158, 8.936], [9.62, 10.361, 5.562], [0.676, 8.816, 7.927], [3.106, 6.826, 8.656], [2.849, 11.492, 1.135], [1.55, 8.462, 1.348], [7.556, 3.453, 1.782], [10.788, 4.493, 0.485], [6.719, 6.527, 3.406], [0.18, 6.884, 11.064], [4.686, 12.008, 6.515], [2.876, 10.62, 4.199], [9.815, 7.996, 8.594], [0.587, 11.965, 5.996], [7.588, 1.912, 7.821], [8.875, 0.431, 0.333], [8.125, 3.872, 10.191], [1.746, 3.215, 5.538], [2.034, 3.741, 10.574]]}}, "run_times": ["melt and quench on the learned potential PET-MAD-S 1.6 (with VASP's single points, to correct its pressure), 6 runs (100 to 102 atoms): 4,401 to 9,115 s each on 4 vCPUs (AMD EPYC, Intel Xeon).", "r²SCAN+rVV10 relaxation in VASP, 6 runs (100 to 102 atoms): 785 to 8,013 s each on 16 vCPUs (AMD EPYC, Intel Xeon).", "r²SCAN response to a field in VASP, 4 runs (100 to 102 atoms): 1,453 to 5,117 s each on 16 vCPUs (AMD EPYC, Intel Xeon).", "r²SCAN response to a field in VASP (again, by damped steps, as the Born charges had missed their sum rule), with no result, 2 runs: 3,576 to 7,231 s each on 16 vCPUs (AMD EPYC, Intel Xeon).", "r²SCAN+rVV10 force constants in VASP, 3 runs (100 to 102 atoms): 855 to 1,434 s each on 16 vCPUs (AMD EPYC).", "r²SCAN+rVV10 elastic constants in VASP, 6 runs (100 to 102 atoms): 1,108 to 1,982 s each on 16 vCPUs (AMD EPYC, Intel Xeon).", "HSE06 levels in VASP, 4 runs (100 to 102 atoms): 274 to 521 s each on 16 vCPUs (AMD EPYC, Intel Xeon).", "r²SCAN optical spectrum in VASP, 4 runs (100 to 102 atoms): 685 to 1,986 s each on 16 vCPUs (AMD EPYC, Intel Xeon).", "r²SCAN response to a field in VASP (again, by damped steps, as the Born charges had missed their sum rule), 2 runs (100 to 102 atoms): 3,986 to 4,474 s each on 16 vCPUs (AMD EPYC)."]}